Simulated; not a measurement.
{"formula": "Ir2ZnAl", "space_group": "Fm-3m", "property": "relaxed structure and formation energy", "method": {"name": "r²SCAN", "program": "our DFT code", "known_error": "On alloys and other crystals with few anions or none in our tests, it missed measured formation enthalpies by 0.05 eV per atom and volumes by 1.5% on average. Its competing phases and elements may have used any of our builds. Put on one zero, their energies agreed within 0.13 meV per atom in nine of ten, but about one magnetic run in fifty ended in another state."}, "notes": ["A learned potential took the relaxation's first steps, and DFT finished it. No distortion of lower symmetry was looked for, except any that an order of spins or orbitals brings, so the crystal may be unstable against one.", "The values with spin–orbit coupling rest on a further run, with no atom moved. All the others leave it out. In our tests on six compounds, our DFT code and VASP differed by 0.01 eV per atom on average in the coupling's effect on the formation energy.", "The hull is built from a list of measured and predicted phases of these elements, in the same method. Most of those were relaxed by a learned potential and then loosely by DFT, which in a few left the potential's cell as it was.", "In our tests the cohesive energies of 22 transition metals missed by 0.4 eV per atom on average, and a compound carries its elements' errors in proportion.", "The states at the Fermi level are averaged over about 0.1 eV.", "The formation energy is relative to fcc Ir, hcp Zn and fcc Al.", "The relaxed crystal is itself among the listed phases, one from the Materials Project."], "caution": "Some of these results are doubtful; see the notes after them.", "values": {"formation_energy_eV_per_atom": -0.674, "energy_above_hull_meV_per_atom": 8, "cohesive_energy_eV_per_atom": 5.5, "band_gap_eV": 0.0, "states_at_fermi_level_per_eV_per_atom": 0.22, "unenhanced_sommerfeld_coefficient_mJ_per_K2_per_mol_of_atoms": 0.52, "density_g_per_cm3": 14.73, "volume_Å3_per_atom": 13.44, "magnetic_order": "none", "formation_energy_with_spin_orbit_eV_per_atom": -0.645, "band_gap_with_spin_orbit_eV": 0.0, "states_at_fermi_level_with_spin_orbit_per_eV_per_atom": 0.24, "dimensions_of_bonding": 3, "is_polar": false, "nearest_neighbours_Å": {"Ir–Al": 2.59, "Ir–Zn": 2.59}, "neighbours": {"Ir": "4 Zn at 2.59 Å, 4 Al at 2.59 Å and 6 Ir at 3.00 Å", "Zn": "8 Ir at 2.59 Å and 6 Al at 3.00 Å", "Al": "8 Ir at 2.59 Å and 6 Zn at 3.00 Å"}, "lowest_mixture_of_other_formulas": [{"formula": "Ir3ZnAl2", "space_group": "P4/mmm", "share_of_atoms": 0.75, "formation_energy_eV_per_atom": -0.823, "structure_is_from": "Alexandria"}, {"formula": "IrZn", "space_group": "C2/m", "share_of_atoms": 0.25, "formation_energy_eV_per_atom": -0.24, "structure_is_from": "OQMD"}], "energy_above_that_mixture_meV_per_atom": 4}, "structure": {"cell": {"a": 5.991}, "sites": [["Ir", "8c", 0.25, 0.25, 0.25], ["Zn", "4a", 0, 0, 0], ["Al", "4b", 0.5, 0.5, 0.5]], "relaxed_in": "r²SCAN", "before_relaxation": {"source": "a calculated one from the Open Quantum Materials Database", "space_group": "Fm-3m", "cell": {"a": 6.048}, "sites": [["Ir", "8c", 0.25, 0.25, 0.25], ["Zn", "4a", 0, 0, 0], ["Al", "4b", 0.5, 0.5, 0.5]]}}, "notes_on_the_results": {"notes": ["The crystal lies 8 meV per atom above another structure of this formula, one from OQMD in space group P4/mmm. That structure has a formation energy of −0.681 eV per atom and 13.4 Å³ per atom, and is listed with 4 atoms in its primitive cell. On its own mesh of k-points, that structure's gap is zero in r²SCAN.", "No lower state came from starting with parallel spins."]}, "run_times": {"relaxation_and_ground_state": ["The learned potential PET-MAD, first guess at the structure, which DFT may not use (4 atoms): 9 s on 4 vCPUs (AMD EPYC).", "Our DFT code, r²SCAN single point, 4 runs (4 atoms): from 3 s (9×9×9 k-mesh, light settings) to 5 s (9×9×9 k-mesh, spin-polarised, light settings) on 4 vCPUs (AMD EPYC), summing to 16 s.", "Our DFT code, r²SCAN relaxation, 2 runs (4 atoms, 4 steps): 4 s (9×9×9 k-mesh) and 9 s (16×16×16 k-mesh) on 4 vCPUs (AMD EPYC).", "Our DFT code, r²SCAN single point with band energies (4 atoms, 9×9×9 k-mesh, bands at 145 k-points): 6 s on 4 vCPUs (AMD EPYC).", "Our DFT code, r²SCAN single point with density of states (4 atoms, 14×14×14 k-mesh): 9 s on 4 vCPUs (AMD EPYC).", "Our DFT code, r²SCAN+SOC single point with density of states (4 atoms, 14×14×14 k-mesh): 8 s on 16 vCPUs (AMD EPYC).", "Together these used 5.7 vCPU-minutes."]}}